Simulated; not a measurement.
{"formula": "ScZr3O", "space_group": "Pm-3m", "property": "optical response and colour of a metal", "method": {"name": "r²SCAN", "program": "dft", "known_error": "In our tests on 21 metals, its reflectance near 633 nm missed the measured one by 4 percentage points in the median, but by 19 to 28 in copper, TiN and AuAl₂, and in an earlier test by 38 in VN."}, "notes": ["The spectrum is that of independent particles, without local fields or spin–orbit coupling. The free electrons' damping isn't calculated, but taken as 0.1 eV. The transitions between bands are smeared by 0.1 eV, and their lifetimes, which would smooth peaks and dips, are left out.", "A reflectance is a flat surface's at normal incidence, and the colour is that of its mirror reflection in daylight. They and ε are means over polarisations. The film is free-standing and has that mean ε, and the sunlight is AM1.5G. The sphere is far smaller than the wavelength, and a value for a range is a mean over photon energy.", "The lowest plasmon is taken as the first energy at which ε₁ rises through zero with an ε₂ under 2, or under 5 if that zero is sharp. The strongest peak of energy loss can lie far higher. Over 8 eV ε₁ often grazes zero, so the plasmon can be many eV wide, and another zero could have counted. Its energy hasn't been tested against measurement."], "values": {"unscreened_plasma_energy_of_free_electrons_eV": 4.16, "lowest_plasmon_eV": 8.77, "interband_onset_eV": null, "reflectance_percent": {"450 nm": 55, "550 nm": 66, "633 nm": 59, "650 nm": 58}, "permittivity_at_633_nm": {"ε1": 6.0, "ε2": 34}, "interband_ε2": {"0.5 eV": 43, "0.75 eV": 38, "1 eV": 25, "1.25 eV": 23, "1.5 eV": 22, "2 eV": 35, "3 eV": 14, "5 eV": 6.2}, "colour_CIELAB": {"L*": 84, "a*": -4, "b*": 8, "C*": 9}, "sunlight_absorbed_by_an_opaque_piece_percent": 41, "daylight_through_a_10_nm_film_percent": 16, "absorption_of_a_small_sphere_in_water_um2_per_um3": {"400 to 700 nm": 14, "700 to 1350 nm": 5.2}, "mean_interband_ε2_from_800_to_2500_nm": 31}, "structure": {"cell": {"a": 4.55}, "sites": [["Sc", "1a", 0, 0, 0], ["Zr", "3c", 0, 0.5, 0.5], ["O", "1b", 0.5, 0.5, 0.5]], "relaxed_in": "r²SCAN", "starting_structure": "a calculated one from the Alexandria database"}, "ground_state": {"method": "r²SCAN", "program": "dft", "energy_above_hull_meV_per_atom": 147, "magnetic_order": "none"}, "notes_on_the_results": {"notes": ["The mean ε₁ first rises through zero at 1.09 eV, but with an ε₂ of 24 that is too damped to count as a plasmon. The lowest zero that is sharp, or has little loss, is the plasmon at 8.77 eV.", "Up to 8 eV, the mean ε₂ of the transitions between bands has local peaks of 56 at 0.6 eV, 35 at 2.0 eV and 4.5 at 7.4 eV. It is already over 1 at 0.3 eV, the lowest energy that is looked at, so no onset is given. A clear window, in which it stays under 1 just above the plasmon, is looked for only where the plasmon lies under 5 eV.", "The absorption of a small sphere of it in water has no strong, clear peak between 0.5 and 5 eV, but rises to 80 μm² per μm³ by 5 eV. The sphere's plasmon needs ε₁ near −3.5 and a small ε₂."]}, "run_times": {"this_property": ["r²SCAN single point with independent-particle optics (5 atoms, 686 k-points, 48 empty bands): 2.3 min on 4 vCPUs (AMD EPYC)."]}}